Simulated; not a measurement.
{"formula": "MnP2O8", "space_group": "C2/c", "property": "dielectric response", "method": {"name": "r²SCAN+U (U = 1.7 eV on Mn) finite displacements for the vibrations and the Born charges, by forces and Berry phases, and HSE06 perturbation theory for the electronic permittivity, at 0 K, in its magnetic order and averaged over that order's domains", "program": "dft", "known_error": "In our tests of this method on magnetic insulators in which HSE06 gave a value, most of them with a U, the electronic permittivity was typically 5% from the measured one (12 crystals, whose mean errors reached 10%), and the static one typically 7% (15, many measured at room temperature, whose mean errors reached 21%)."}, "notes": ["Perturbation theory here doesn't take r²SCAN with spin, so the electronic permittivity is HSE06's, on the same structure.", "The indices and the reflectance, at normal incidence, hold well below the gap and above the vibrations, and the polarisability is by Clausius and Mossotti's relation. A single permittivity is a mean over directions, and the single index and the reflectance follow from the mean electronic permittivity. The principal indices are listed lowest first, and the birefringence is their spread.", "Tensors have x along a and y in the plane of a and b, and a Born tensor is that of the atom at its site's listed position, with a row for each direction of the field. An element's sites are numbered in the structure's order.", "The listed frequencies are harmonic, at Γ and transverse, with each degenerate set given once. Stability away from Γ wasn't calculated.", "The remaining notes are on the crystal's structure and ground state.", "In our tests on oxides, the gap in r²SCAN with a U missed measured ones by 0.5 eV on average, and was about as often too wide as too narrow.", "r²SCAN+U can choose the wrong magnetic order, or give one to a crystal that really has none."], "structure": {"cell": {"a": 8.866, "b": 4.782, "c": 13.484, "beta": 107.4}, "sites": [["Mn", "4a", 0, 0, 0], ["P", "8f", 0.126, 0.4638, 0.3907], ["O", "8f", 0.0275, 0.2004, 0.3862], ["O", "8f", 0.0865, 0.4229, 0.7725], ["O", "8f", 0.0929, 0.3147, 0.9608], ["O", "8f", 0.2, 0.1099, 0.5863]], "relaxed_in": "r²SCAN+U (U = 1.7 eV on Mn)", "starting_structure": "a calculated one from the Alexandria database"}, "values": {"static_permittivity": 7.2, "electronic_permittivity": 3.45, "ionic_permittivity": 3.75, "refractive_index": 1.86, "principal_refractive_indices": [1.752, 1.848, 1.968], "birefringence": 0.215, "reflectance_below_the_gap": 0.09, "electronic_polarisability_Å3_per_formula_unit": 14.6, "static_permittivity_tensor": [[8.67, 0, 0.23], [0, 7.77, 0], [0.23, 0, 5.17]], "electronic_permittivity_tensor": [[3.8, 0, 0.22], [0, 3.42, 0], [0.22, 0, 3.14]], "born_charges_e": [{"site": "Mn", "mean": 4.64, "tensor": [[5.58, -0.09, 0], [0.47, 5.19, 0.53], [0.06, -0.37, 3.14]]}, {"site": "P", "mean": 4.57, "tensor": [[5.05, -0.75, 0.14], [0.47, 4.65, 1.5], [-0.16, -1.05, 4.01]]}, {"site": "O1", "mean": -1.9, "tensor": [[-1.75, -0.98, 0.42], [-1.1, -2.58, 0.54], [0.57, 0.92, -1.36]]}, {"site": "O2", "mean": -0.95, "tensor": [[-0.6, 0.13, -0.19], [0.21, -0.62, 0.12], [0.16, -0.43, -1.62]]}, {"site": "O3", "mean": -2.0, "tensor": [[-1.71, -1.3, 0.78], [-1.18, -3.03, 1.45], [0.44, 0.65, -1.27]]}, {"site": "O4", "mean": -2.04, "tensor": [[-3.78, 0.34, -1.16], [-0.22, -1.01, -0.26], [-1.03, 0.13, -1.32]]}], "infrared_active_frequencies_cm-1": [52, 56, 133, 152, 209, 217, 218, 305, 310, 335, 352, 360, 374, 375, 418, 422, 444, 462, 470, 497, 586, 602, 620, 645, 801, 808, 934, 1009, 1022, 1029, 1053, 1085, 1121], "permittivity_that_each_adds": [0.0, 0.0, 0.06, 0.07, 0.0, 0.22, 0.01, 0.04, 0.0, 0.27, 0.36, 0.67, 0.19, 0.03, 0.06, 0.14, 0.03, 0.23, 0.02, 0.0, 0.05, 0.02, 0.1, 0.01, 0.0, 0.17, 0.0, 0.11, 0.17, 0.35, 0.12, 0.12, 0.11], "other_optical_frequencies_cm-1": [107, 158, 169, 186, 197, 200, 209, 246, 303, 326, 336, 397, 397, 449, 459, 471, 492, 555, 558, 587, 597, 800, 862, 938, 1058, 1062, 1078, 1081, 1134, 1134], "highest_polar_longitudinal_frequency_cm-1": 1257}, "ground_state": {"method": "r²SCAN+U", "program": "dft", "energy_above_hull_meV_per_atom": 128, "magnetic_order": "antiferromagnetic"}, "notes_on_the_results": {"notes": ["Of the 3.75 that the ions add to the mean permittivity, 0.67 comes from the vibration at 360 cm⁻¹ (kinetic energy 59% O and 40% Mn), 0.36 from that at 352 cm⁻¹ (52% O and 43% Mn) and 0.35 from that at 1029 cm⁻¹ (72% O and 28% P). The lowest vibration that adds 0.1 or more is at 217 cm⁻¹ (90% O), and adds 0.22. The polar vibrations' mean frequency, weighted by what each adds and taken over inverse squares, is 387 cm⁻¹. That leaves out those under 152 cm⁻¹, which together add only 0.07.", "The lowest optical vibration's kinetic energy is 50% O, 25% Mn and 25% P, and the highest one's 74% O and 26% P.", "The structure's symmetry forbids piezoelectricity.", "For comparison, the crystal was relaxed again and calculated wholly in PBEsol, with a U of 3.9 eV on Mn. Its volume there is 1.3% larger. Its gap on the k-mesh is then 1.55 eV. That gives a mean electronic permittivity of 4.31 and a static one of 8.02, with the lowest vibration at 49 cm⁻¹. That relaxation, and any run in PBEsol with phonons or Berry phases, count in this record's times, but not in its values."]}, "run_times": {"this_property": ["r²SCAN+U finite-difference Γ-point phonons with their ground state (44 atoms, 30 k-points, spin-polarised): 71 min on 16 vCPUs (Intel Xeon).", "r²SCAN+U single point with Berry-phase polarisation, 67 runs (44 atoms, 72 k-points, spin-polarised): 49 s to 4.9 min each on 16 vCPUs, summing to 2.4 h.", "HSE06 single point (44 atoms, 12 k-points, spin-polarised): 2.4 min on 16 vCPUs (Intel Xeon).", "HSE06 DFPT permittivity and Born charges with their ground state (44 atoms, 12 k-points, further k-points of its own for the field's response, spin-polarised): 20 min on 32 vCPUs (Intel Xeon).", "PBEsol+U single point, 2 runs (44 atoms, spin-polarised): 13 s (20 k-points) and 65 s (96 k-points) on 16 vCPUs (Intel Xeon).", "PBEsol+U relaxation (44 atoms, 20 k-points, spin-polarised, 8 steps): 29 s on 16 vCPUs (Intel Xeon).", "PBEsol+U single point with band energies, 2 runs (44 atoms, 96 k-points, spin-polarised): 87 s (bands at 30 k-points) and 3.0 min (bands at 98 k-points) on 16 vCPUs (Intel Xeon).", "PBEsol+U DFPT Γ-point phonons, permittivity and Born charges with their ground state (44 atoms, 30 k-points, further k-points of its own for the field's response, spin-polarised): 10 min on 16 vCPUs (Intel Xeon).", "Together these used 73 vCPU-hours."]}}